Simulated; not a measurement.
{"material": "WIr on diamond(001)", "family": "contacts to diamond", "design": {"semiconductor": "diamond", "face": "(001)", "contact": "WIr", "termination": null}, "name": "WIr on diamond(001)", "semiconductor": "diamond", "semiconductor_face": "(001)", "contact": "WIr", "contact_structure": "relaxed from COD 1523681", "contact_space_group": "Pmma", "spin": "none, so any magnetic order is left out", "terminating_element": null, "segregated_element": null, "method": "Periodic cells of alternating semiconductor and contact, each with two interfaces and its own orientation of the contact, which takes the strain. The learned potential PET-MAD chose each cell's endings and arrangement. Our DFT code then relaxed all but the semiconductor's middle in r²SCAN (PAW, 480 eV). A barrier joins r²SCAN's Fermi level to the bulk's HSE06 band edges through the electrostatic potential in that middle, with spin–orbit coupling in the valence edge. It and the interface energy are means of the cell's two interfaces. The interface energy is against the bulk semiconductor and the strained contact, whose strain energy is the learned potential's, at the chemical potentials given, which are in the middle of any range that is left free, and against the pure element for any added atoms. That with no reservoir has each cell at the potentials that favour it least, of those that the two crystals allow. A relaxation has settled once its forces are under 0.12 eV/Å and the next step promises under 0.03 eV, or once they are under 0.35 eV/Å and two steps have gained under 0.03 eV.", "check_against_measurements": {"summary": "This method failed its comparison with measurements on such contacts. Against published hole barriers of 38 contacts on bare or terminated diamond, it was 0.62 eV off (root mean square), and 0.31 eV too high on average. The difference between two contacts or terminations was 0.66 eV off, which ties with the 0.67 eV of predicting none. Compounds and interface energies are unchecked. That comparison came before terminated faces were made to keep their order, and a rerun of most of those cases was no better. The calculated gap is 5.30 eV, against a measured 5.47 (as quoted by Baumann and Nemanich, Journal of Applied Physics 83, 2072, 1998). So these values are this method's, and aren't known to be a real contact's.", "properties": {}}, "notes": ["with one cell, the barrier is that of the arrangement found, and another search could give a different one", "every interface is clean and at 0 K; the search lets the outer 3 to 4 Å of each crystal mix, which for a reactive metal can take up most or all of the contact, as that may be only 11 Å thick", "the search is short and can miss the lowest arrangement, and the barriers have no image lowering or band bending", "the k-mesh is shifted to leave out the zone's centre, so states at a band's very edge aren't sampled; a negative barrier means that the Fermi level lies in the band, and its size is rough", "VASP supplied the band edges' small steps from the k-mesh to the true extrema, and the spin–orbit shift"], "electron_barrier_eV": 4.41, "hole_barrier_eV": 0.89, "hse06_band_gap_eV": 5.3, "interface_energy_J_per_m2": 3.67, "interface_energy_with_no_reservoir_J_per_m2": 3.67, "values_are": "means over the cells", "cells_without_a_result": 0, "barrier_standard_error_eV": 0.14, "barrier_standard_error_is": "from the 0.14 eV by which such a contact's cells usually scatter", "chemical_potentials_against_the_elements_eV": {"C": 0.0, "W": -0.3, "Ir": -0.3}, "cells": [{"contact_face": "(110)", "contact_strains_percent": [4.3, -4.0], "area_angstrom2": 25.4, "formula": "C76Ir12W12", "electron_barrier_eV": 4.41, "hole_barrier_eV": 0.89, "interface_energy_J_per_m2": 3.67, "k_mesh": [6, 6, 1], "largest_force_eV_per_angstrom": 0.307, "relaxation_settled": true, "thickest_mixed_layer_angstrom": 0.0, "contact_atoms": 24, "contact_atoms_over_3.6_angstrom_from_the_semiconductors": 16, "structure_from_the_learned_potential": {"lattice_angstrom": [[5.035, 0.0, 0.0], [0.0, 5.035, 0.0], [1.179, 0.163, 31.567]], "species": ["W", "Ir", "Ir", "W", "W", "Ir", "C", "C", "C", "C", "C", "C", "C", "C", "C", "C", "C", "C", "C", "C", "C", "C", "C", "C", "C", "C", "C", "C", "C", "C", "C", "C", "C", "C", "C", "C", "C", "C", "C", "C", "C", "C", "C", "C", "C", "C", "C", "C", "C", "C", "C", "C", "C", "C", "C", "C", "C", "C", "C", "C", "C", "C", "C", "C", "C", "C", "C", "C", "C", "C", "C", "C", "C", "C", "C", "C", "C", "C", "C", "C", "C", "C", "Ir", "W", "W", "Ir", "Ir", "W", "W", "Ir", "W", "Ir", "W", "Ir", "W", "Ir", "W", "Ir", "W", "Ir"], "cartesian_positions_angstrom": [[4.215, 2.539, -12.133], [3.456, 5.021, -12.069], [1.665, 1.692, -10.874], [0.889, 4.196, -10.81], [4.208, 1.203, -9.758], [3.375, 3.721, -9.682], [1.117, 1.304, -8.866], [1.406, 3.807, -8.84], [3.761, 2.478, -8.017], [3.775, 0.026, -8.013], [1.28, 0.034, -8.01], [1.252, 2.547, -8.004], [5.034, 5.028, -7.13], [5.018, 2.549, -7.138], [2.535, 0.03, -7.119], [2.526, 2.502, -7.122], [2.525, 3.786, -6.237], [5.026, 1.27, -6.238], [5.021, 3.787, -6.229], [2.522, 1.264, -6.213], [1.258, 3.782, -5.348], [3.77, 3.788, -5.341], [3.777, 1.268, -5.333], [1.257, 1.261, -5.338], [1.257, 2.523, -4.451], [3.779, 2.527, -4.445], [1.26, 5.039, -4.454], [3.776, 5.046, -4.449], [2.518, 2.518, -3.561], [2.518, 0.0, -3.561], [0.0, 2.518, -3.561], [0.0, 0.0, -3.561], [2.518, 3.777, -2.67], [2.518, 1.259, -2.67], [0.0, 3.777, -2.67], [0.0, 1.259, -2.67], [3.777, 1.259, -1.78], [3.777, 3.777, -1.78], [1.259, 1.259, -1.78], [1.259, 3.777, -1.78], [3.777, 2.518, -0.89], [3.777, 5.036, -0.89], [1.259, 2.518, -0.89], [1.259, 5.036, -0.89], [0.0, 0.0, 0.0], [0.0, 2.518, 0.0], [2.518, 0.0, 0.0], [2.518, 2.518, 0.0], [0.0, 1.259, 0.89], [0.0, 3.777, 0.89], [2.518, 1.259, 0.89], [2.518, 3.777, 0.89], [1.259, 3.777, 1.78], [1.259, 1.259, 1.78], [3.777, 3.777, 1.78], [3.777, 1.259, 1.78], [1.259, 0.0, 2.67], [1.259, 2.518, 2.67], [3.777, 0.0, 2.67], [3.777, 2.518, 2.67], [2.518, 2.518, 3.561], [2.518, 0.0, 3.561], [5.036, 2.518, 3.561], [5.036, 0.0, 3.561], [0.0, 1.257, 4.451], [2.51, 1.256, 4.447], [5.036, 3.778, 4.447], [2.52, 3.779, 4.449], [3.769, 1.262, 5.319], [1.269, 3.779, 5.327], [1.26, 1.258, 5.344], [3.771, 3.781, 5.34], [3.759, 2.498, 6.221], [3.772, 0.029, 6.229], [1.261, 2.539, 6.231], [1.275, 5.018, 6.241], [5.013, 2.499, 7.111], [2.52, 2.507, 7.112], [0.005, 5.022, 7.11], [2.537, 0.054, 7.116], [4.887, 3.758, 7.94], [0.142, 1.231, 7.965], [2.916, 3.839, 8.776], [2.086, 1.322, 8.863], [0.369, 3.367, 9.908], [4.632, 0.836, 9.976], [2.832, 2.54, 11.166], [2.076, 5.024, 11.231], [0.377, 1.861, 12.36], [4.623, 4.379, 12.333], [2.068, 3.652, 13.569], [2.84, 1.138, 13.566], [0.368, 0.455, 14.707], [4.624, 2.966, 14.727], [2.066, 2.232, 15.956], [2.844, 4.756, 15.942], [0.366, 4.069, 17.096], [4.63, 1.548, 17.102], [2.059, 0.826, 18.305], [2.845, 3.342, 18.332]]}, "structure_relaxed_in_r2scan": {"lattice_angstrom": [[5.035, 0.0, 0.0], [0.0, 5.035, 0.0], [1.039, 0.147, 31.494]], "species": ["W", "Ir", "Ir", "W", "W", "Ir", "C", "C", "C", "C", "C", "C", "C", "C", "C", "C", "C", "C", "C", "C", "C", "C", "C", "C", "C", "C", "C", "C", "C", "C", "C", "C", "C", "C", "C", "C", "C", "C", "C", "C", "C", "C", "C", "C", "C", "C", "C", "C", "C", "C", "C", "C", "C", "C", "C", "C", "C", "C", "C", "C", "C", "C", "C", "C", "C", "C", "C", "C", "C", "C", "C", "C", "C", "C", "C", "C", "C", "C", "C", "C", "C", "C", "Ir", "W", "W", "Ir", "Ir", "W", "W", "Ir", "W", "Ir", "W", "Ir", "W", "Ir", "W", "Ir", "W", "Ir"], "cartesian_positions_angstrom": [[4.303, 2.547, -12.071], [3.519, 5.03, -12.07], [1.753, 1.722, -10.88], [0.997, 4.259, -10.828], [4.225, 1.149, -9.777], [3.473, 3.709, -9.646], [1.125, 1.285, -8.886], [1.426, 3.781, -8.843], [3.768, 2.456, -7.992], [3.78, 0.046, -7.986], [1.282, 0.016, -8.023], [1.268, 2.526, -8.014], [5.042, 5.027, -7.129], [5.028, 2.534, -7.13], [2.536, 0.024, -7.121], [2.531, 2.484, -7.121], [2.523, 3.773, -6.237], [5.038, 1.264, -6.23], [5.032, 3.778, -6.225], [2.522, 1.257, -6.207], [1.263, 3.777, -5.337], [3.776, 3.776, -5.339], [3.784, 1.263, -5.33], [1.259, 1.256, -5.338], [1.259, 2.514, -4.451], [3.776, 2.522, -4.445], [1.257, 5.038, -4.447], [3.778, 5.034, -4.448], [2.518, 2.518, -3.561], [2.518, 0.0, -3.561], [0.0, 2.518, -3.561], [0.0, 0.0, -3.561], [2.518, 3.777, -2.67], [2.518, 1.259, -2.67], [0.0, 3.777, -2.67], [0.0, 1.259, -2.67], [3.777, 1.259, -1.78], [3.777, 3.777, -1.78], [1.259, 1.259, -1.78], [1.259, 3.777, -1.78], [3.777, 2.518, -0.89], [3.777, 5.036, -0.89], [1.259, 2.518, -0.89], [1.259, 5.036, -0.89], [0.0, 0.0, 0.0], [0.0, 2.518, 0.0], [2.518, 0.0, 0.0], [2.518, 2.518, 0.0], [0.0, 1.259, 0.89], [0.0, 3.777, 0.89], [2.518, 1.259, 0.89], [2.518, 3.777, 0.89], [1.259, 3.777, 1.78], [1.259, 1.259, 1.78], [3.777, 3.777, 1.78], [3.777, 1.259, 1.78], [1.259, 0.0, 2.67], [1.259, 2.518, 2.67], [3.777, 0.0, 2.67], [3.777, 2.518, 2.67], [2.518, 2.518, 3.561], [2.518, 0.0, 3.561], [5.036, 2.518, 3.561], [5.036, 0.0, 3.561], [-0.008, 1.258, 4.447], [2.507, 1.258, 4.447], [5.033, 3.78, 4.456], [2.518, 3.776, 4.452], [3.769, 1.259, 5.322], [1.264, 3.776, 5.34], [1.249, 1.257, 5.34], [3.77, 3.774, 5.349], [3.758, 2.49, 6.236], [3.763, 0.028, 6.23], [1.25, 2.527, 6.242], [1.266, 5.023, 6.242], [5.01, 2.499, 7.136], [2.512, 2.471, 7.098], [-0.01, 5.025, 7.126], [2.527, 0.061, 7.104], [4.869, 3.77, 7.956], [0.135, 1.229, 7.998], [2.822, 3.843, 8.759], [2.07, 1.367, 8.89], [0.263, 3.294, 9.941], [4.543, 0.795, 9.992], [2.776, 2.522, 11.182], [1.993, 5.006, 11.184], [0.312, 1.837, 12.385], [4.55, 4.354, 12.328], [2.004, 3.628, 13.54], [2.786, 1.121, 13.545], [0.309, 0.448, 14.694], [4.55, 2.954, 14.709], [1.99, 2.216, 15.912], [2.785, 4.745, 15.898], [0.296, 4.072, 17.066], [4.549, 1.543, 17.062], [1.987, 0.827, 18.221], [2.784, 3.345, 18.278]]}}], "run_times": ["structure search with the learned potential PET-MAD, 2 runs (100 to 157 atoms): 584 to 980 s each on 16 vCPUs (AMD EPYC).", "r²SCAN relaxation in our DFT code (100 atoms): 218 s on 16 vCPUs (AMD EPYC).", "r²SCAN single point in our DFT code (100 atoms): 147 s on 16 vCPUs (AMD EPYC)."]}